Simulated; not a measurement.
{"formula": "Ba3YRu2O9", "space_group": "P6_3/mmc", "property": "surface energy and band edges", "of": {"face": "(1 0 -1 1)", "terminations": ["Ba2O6, with Ru at 0.34 Å beneath it as cut", "BaO, with Y at 0.31 Å beneath it as cut"]}, "method": {"name": "r²SCAN on a slab", "program": "dft"}, "notes": ["The cut breaks 24.3 Ba–O (2.85 to 3.15 Å), 4.4 Y–O (2.21 Å) and 1.1 Ru–O (1.93 Å) bonds per nm², for the two new faces together.", "The slab's two sides differ, so its energy and stress are their means, and any pair of numbers is in the order of the terminations.", "The slab is bare and stoichiometric. A learned potential (PET-OMat) chose its cut.", "The remaining notes are on the crystal's structure and ground state.", "r²SCAN can choose the wrong magnetic order, or give one to a crystal that really has none."], "caution": "Some of these results are doubtful; see the notes after them.", "structure": {"cell": {"a": 5.911, "c": 14.463}, "sites": [["Ba", "2b", 0, 0, 0.25], ["Ba", "4f", "1/3", "2/3", 0.0982], ["Y", "2a", 0, 0, 0], ["Ru", "4f", "1/3", "2/3", 0.6617], ["O", "6h", 0.5111, 0.0222, 0.25], ["O", "12k", 0.1757, 0.3514, 0.5886]], "relaxed_in": "r²SCAN", "starting_structure": "a calculated one from the Materials Project", "slab": {"atoms": 150, "thickness_A": 24.1, "surface_cell": {"a": 5.91, "b": 15.62, "gamma": 79.1}}}, "values": {"mean_surface_energy_J_per_m2": null, "ionisation_energy_eV": null, "electron_affinity_eV": null}, "ground_state": {"method": "r²SCAN", "program": "dft", "energy_above_hull_meV_per_atom": 0, "magnetic_order": "antiferromagnetic"}, "notes_on_the_results": {"notes": ["As cut, the slab has an electric field inside, from a polar cut or from charge that passes between its sides, and it wasn't relaxed. Another termination of this face needn't have one. Such a field tilts a slab's levels, and makes its energy depend on its thickness. So its figures are unreliable, and none is given as a value.", "The remaining notes are on the crystal's structure and ground state.", "Without a U, the gap in r²SCAN of a compound with moments on an open d shell can be several times too narrow.", "The ground state leaves out spin–orbit coupling, which is strong on Ru, and can change or remove the moments, and with them the order and any gap."], "on_the_method": {"known_error": "None applies, since it gives no value."}}, "run_times": {"this_property": ["The learned potential PET-OMat, first guess at the structure, which DFT may not use (30 atoms): 9 s on 4 vCPUs (AMD EPYC).", "The learned potential PET-OMat, screening and relaxations of candidate slabs, 5 runs: from 88 s (at most 96 atoms, 1 face) to 13 min (at most 200 atoms, 8 faces) on 16 vCPUs, summing to 21 min.", "r²SCAN single point, 22 runs (spin-polarised): from 16 s (30 atoms, 75 k-points) to 14 min (90 atoms, 40 k-points, cell with vacuum) on 16 vCPUs (AMD EPYC), summing to 97 min.", "r²SCAN single point, 6 runs (150 atoms, 40 k-points, spin-polarised, cell with vacuum): 13 to 31 min each on 32 vCPUs, summing to 2.2 h.", "r²SCAN single point, 2 runs (30 atoms, spin-polarised): 16 s (560 k-points) and 18 s (640 k-points) on one H100 GPU.", "r²SCAN single point, 2 runs (30 atoms, spin-polarised): 3.8 min (90 k-points) and 6.2 min (70 k-points) on 4 vCPUs (Intel Xeon).", "r²SCAN single point, 2 runs (60 atoms, spin-polarised): 50 s (45 k-points) and 74 s (10 k-points, cell with vacuum) on 16 vCPUs (AMD EPYC).", "r²SCAN relaxation in a fixed cell, 10 runs (spin-polarised, cell with vacuum): from 1.7 min (60 atoms, 8 k-points, 6 steps) to 11 min (150 atoms, 8 k-points, 6 steps) on 16 vCPUs (AMD EPYC), summing to 57 min.", "r²SCAN relaxation in a fixed cell, 2 runs (150 atoms, 21 k-points, spin-polarised, cell with vacuum): 13 min (7 steps) and 19 min (9 steps) on 32 vCPUs (AMD EPYC).", "r²SCAN single point with band energies, 4 runs (spin-polarised): from 15 s (30 atoms, 50 k-points, bands at 1 k-point) to 8.1 min (120 atoms, 15 k-points, bands at 18 k-points, cell with vacuum) on 16 vCPUs (AMD EPYC), summing to 21 min.", "r²SCAN single point with band energies (30 atoms, 32 k-points, bands at 1 k-point, spin-polarised): 29 s on 4 vCPUs (AMD EPYC).", "HSE06 single point with band energies (30 atoms, 32 k-points, bands at 2 k-points, spin-polarised): 3.0 min on 16 vCPUs (AMD EPYC).", "HSE06 single point, 3 runs (60 atoms, spin-polarised, cell with vacuum): from 6.5 min (6 k-points) to 11 min (8 k-points) on 16 vCPUs (AMD EPYC), summing to 25 min.", "HSE06 single point, 2 runs (90 atoms, 8 k-points, spin-polarised, cell with vacuum): 30 to 33 min each on 32 vCPUs (Intel Xeon).", "r²SCAN relaxation in a fixed cell (60 atoms, 8 k-points, spin-polarised, cell with vacuum, 9 steps): 2.0 min on 16 vCPUs (AMD EPYC 9R45).", "Together these used 184 vCPU-hours and 34 s of an H100.", "These runs were for 9 cuts of its faces together."]}}